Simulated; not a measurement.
{"formula": "RbUMoO6", "space_group": "Imma", "property": "band gap", "method": {"name": "HSE06, without phonons or spin–orbit coupling", "program": "dft", "known_error": "In our one test on a magnet of a 4d or 5d metal HSE06's gap was about 2 eV wider than the measured one, and in 44 magnetic insulators of 3d metals it missed by 0.7 eV on average."}, "notes": ["The least direct gap is taken within one spin.", "Spin–orbit coupling, which is left out, may narrow this gap, as it does those of UO₃'s forms by 0.4 to 1.0 eV (Wei et al., 2025).", "Without it, HSE06's gaps for four of those are 0.3 to 1.3 eV wider than the measured ones.", "HSE06 with spin–orbit coupling isn't set up here for magnets.", "An atomic sphere holds only a third to three quarters of a 4d or 5d ion's spin.", "Coordinates of k are in the reciprocal axes of the conventional cell.", "The remaining notes are on the crystal's structure and ground state.", "The ground state's two gaps alone don't show whether spin–orbit coupling has inverted the bands.", "The gap in r²SCAN+U may be too narrow, but a U on Mo or W can also open a gap in a crystal that is really a metal.", "r²SCAN+U can choose the wrong magnetic order, or give one to a crystal that really has none.", "A U can give moments to a compound with one d electron that really has none, as it does the metal SrVO₃, and VO₂, whose ions really pair."], "caution": "Some of these results are doubtful; see the notes after them.", "structure": {"cell": {"a": 7.291, "b": 7.845, "c": 10.712}, "sites": [["Rb", "4e", 0, 0.25, 0.6215], ["U", "4a", 0, 0, 0], ["Mo", "4c", 0.25, 0.25, 0.25], ["O", "4e", 0, 0.25, 0.3005], ["O", "4e", 0, 0.25, 0.9239], ["O", "16j", 0.2002, 0.0692, 0.1258]], "relaxed_in": "r²SCAN+U (U = 1 eV on uranium and 2.7 eV on Mo)", "starting_structure": "a calculated one from the Alexandria database"}, "values": {"band_gap_eV": 0.27, "gap_type": "indirect", "valence_top_at": "zone-boundary point k = (0.5, 0, 0.5)", "conduction_bottom_at": "zone-boundary point k = (0, 0, 1)", "least_direct_gap_eV": 0.43, "least_direct_gap_at": "zone-boundary point k = (0, 0, 1)", "band_gap_with_spin_orbit_eV": null, "sizes_of_the_largest_moments_within_atomic_spheres_μB": {"Mo": 0.49, "U": 0.12}}, "ground_state": {"method": "r²SCAN+U", "program": "dft", "energy_above_hull_meV_per_atom": 105, "band_gap_eV": 0.09, "band_gap_with_spin_orbit_eV": 0.17, "magnetic_order": "ferromagnetic", "kind_of_order_is_decided_in_this_method": false}, "notes_on_the_results": {"notes": ["Both edges belong to the majority spin.", "HSE06 can hold up moments and open a false gap in a compound of a 4d or 5d metal that is really a metal, as many ruthenates and molybdates are.", "The remaining notes are on the crystal's structure and ground state.", "The magnetic order is undecided, since the lowest states are too close to rank with confidence.", "The gap depends on the order: in r²SCAN+U and on the same k-points, another state, with opposed spins and no net moment, has a gap of 0.32 eV."]}, "run_times": {"this_property": ["HSE06 single point with band energies, 3 runs (18 atoms, 3×3×3 k-mesh, spin-polarised): from 2.9 min to 5.5 min (both of those: bands at 6 k-points) on 16 vCPUs (Intel Xeon), summing to 13 min.", "PBEsol+U single point, 2 runs (18 atoms, 2×2×2 k-mesh, spin-polarised): 22 to 26 s each on 4 vCPUs (Intel Xeon).", "PBEsol+U search for the lowest filling of the orbitals (18 atoms, 2×2×2 k-mesh, spin-polarised, light settings): 3.3 min on 4 vCPUs (Intel Xeon).", "Together these used 3.8 vCPU-hours."]}}